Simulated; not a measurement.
{"formula": "Ba2MgAs2", "space_group": "Cmc2_1", "property": "point defect", "of": {"defect": "interstitial H"}, "method": {"name": "HSE06 supercell at one k-point, with the atoms held where r²SCAN+rVV10 left them after a search in PBEsol, and corrected for its size", "program": "VASP 6.6.1, with our DFT code for the band gap and the permittivities, and pydefect 0.10.1 for the correction", "known_error": "Hydrogen's levels were 0.09 eV from measured ones on average in eight semiconductors."}, "notes": ["Charges from +1 to −1 were calculated, in a supercell of 50 atoms whose images lie 12.1 Å apart. There, at one mean-value k-point, away from Γ, VASP relaxed twelve defect structures with PBEsol, and then, with r²SCAN+rVV10, the best at each charge that the defect held. A relaxation stops, often at its first step in the second functional, once it is predicted to gain under 4 meV more in the first or 8 meV in the second, and that gain is counted. One that runs out of steps may have up to 50 meV left. The size correction (after Kumagai and Oba) uses a static permittivity of 15.2 to 15.7 by axis.", "Only its likeliest places were calculated, so a lower one may have been missed. Only the nearest neighbours are listed, so longer bonds may be left out.", "The remaining notes are on the crystal's structure and ground state.", "The gap in r²SCAN+rVV10 is typically 20 to 30% too narrow, by our tests."], "caution": "Some of these results are doubtful; see the notes after them.", "structure": {"cell": {"a": 4.58, "b": 17.3, "c": 8.138}, "sites": [["Ba", "4a", 0, 0.0422, 0], ["Ba", "4a", 0, 0.2037, 0.3275], ["Mg", "4a", 0, 0.4072, 0.1411], ["As", "4a", 0, 0.168, 0.7135], ["As", "4a", 0, 0.4437, 0.8031]], "relaxed_in": "r²SCAN+rVV10", "starting_structure": "a calculated one from the Open Quantum Materials Database"}, "values": {"host_band_gap_eV": 1.46, "stable_charges": [1, -1], "transition_levels": [{"charges": "+1/-1", "above_valence_band_eV": 0.76, "below_conduction_band_eV": 0.7}]}, "ground_state": {"method": "r²SCAN+rVV10", "program": "our DFT code", "energy_above_hull_meV_per_atom": 0, "magnetic_order": "none"}, "notes_on_the_results": {"notes": ["VASP then ran HSE06 on four of the defect's structures and on the perfect cell, with the atoms held. Those are the states that were stable in r²SCAN or might become so, and the hybrid hasn't tested any other charge. The valence-band top is the perfect cell's highest level, moved by r²SCAN's step from its k-point to the true top, and the gap of 1.5 eV is HSE06's by our DFT code.", "As the Fermi level rises through the gap, the defect's charge goes from +1 to −1. (+1/−1) lies 0.76 eV above the valence-band top and 0.70 eV below the conduction-band bottom. It takes more than one electron at once (negative U), and there the charge 0 lies 0.68 eV higher by a hydrogen-like estimate.", "Counting from the valence-band top, the study from r²SCAN+rVV10's energies, in the same gap, has (+1/−1) at 0.72 eV.", "At a charge of +1, it has 1 As at 1.57 Å. At a charge of −1, it has 1 Mg at 1.96 Å and 3 Ba at 2.61 to 2.77 Å.", "Another form of this crystal is 2 meV per atom lower, so this one may be unstable to a distortion that this supercell can't hold."]}, "run_times": {"this_property": ["Our DFT code, r²SCAN single point, 2 runs (10 atoms): 12 s (36 k-points) and 25 s (144 k-points) on 4 vCPUs (AMD EPYC).", "Our DFT code, r²SCAN single point with band energies, 2 runs (10 atoms, 36 k-points): 18 s (bands at 17 k-points) and 36 s (bands at 62 k-points) on 4 vCPUs (AMD EPYC).", "Our DFT code, HSE06 single point with band energies (10 atoms, 48 k-points, bands at 2 k-points): 2.8 min on 16 vCPUs (AMD EPYC).", "Our DFT code, r²SCAN single point with band energies (10 atoms, 80 k-points, bands at 4 k-points): 18 s on 4 vCPUs (AMD EPYC).", "Our DFT code, r²SCAN DFPT Γ-point phonons, permittivity and Born charges with their ground state (10 atoms, 80 k-points, further k-points of its own for the field's response): 79 s on 16 vCPUs (AMD EPYC).", "pydefect, finite-size charge corrections, 17 runs: 2 to 4 s each on 4 vCPUs, summing to 38 s.", "Its runs, timed or not, include those on the perfect crystal, and the semilocal search for the defect's structures."]}}